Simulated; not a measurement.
{"series": "Wet etching by water, with no further water molecules: Si–H, with H or SiH₃ on the centre", "what_changes": "the number of SiH₃ groups on the centre", "about": "These values are gathered from the members' own records, and the series may have further members that aren't given here. A pair of members is compared in the methods that have both. The methods disagree on it if two put it in opposite orders, each by more than any stated margin, and it's otherwise too close to tell if one is within that margin. Signs are counted likewise. A percentage is null where the mean size is within the margin. Agreement between methods doesn't show that they're right.", "quantities": [{"quantity": "the free-energy barrier at 25 °C, in kJ/mol, as the largest rise from the separate reactants, their complex or an intermediate", "methods_and_checks": ["Each cluster is a free molecule, whose name gives the bond that breaks after a dash, or as atoms 1 and 2 of its SMILES, and one step's rate isn't a film's etch rate. The functionals' values are def2-TZVPD single points by PySCF 2.15.1, in SMD water unless another continuum is named, on B3LYP-D4's structures, which a learned potential proposed, and with B3LYP-D4's vibrations. Any CCSD(T) is Psi4 1.11's DLPNO, with MP2's correction to the basis limit and ωB97M-V's solvation. The separate reactants are the cluster alone, and the etchant with its waters, each at 1 mol/L but for water, which is pure. Every method's barrier is along the path whose top is the lowest found by ωB97M-V, though it may start from a minimum beside that path, and every method's highest free energy is on that same path, which needn't be the lowest by the other methods. These calculations missed their check against measurements. ωB97M-V's barriers are 13 kJ/mol (17%) off on average for molecules in water, and order 49 of 53 clearly different pairs rightly, but its differences are about as far off as the measured ones are large. Against films' etch rates it's 27 kJ/mol (30%) off for Si, Ge and their compounds, and 44 (54%) too low for metals' oxides. It orders only 24 of 35 clear pairs of films rightly, and wrongly makes nitride faster than silica in dilute HF, and Ge slower than Si in H₂O₂."], "members": [{"member": "SiH(SiH₃)₂–H", "note": "Direct.", "ωB97M-V": 179.6, "PBE0-D3(BJ)": 172.9, "r²SCAN-D4": 167.6, "LC-ωPBE-D3(BJ)": 184.0, "CCSD(T)": 192.8, "ωB97M-V in C-PCM": 177.8}, {"member": "Si(SiH₃)₃–H", "note": "Direct.", "ωB97M-V": 189.6, "PBE0-D3(BJ)": 182.5, "r²SCAN-D4": 177.0, "LC-ωPBE-D3(BJ)": 195.0, "CCSD(T)": 203.4, "ωB97M-V in C-PCM": 188.3}], "agreement": {"margin": 4.0, "all methods": {"on_each_member's_sign": {"agree": 2, "disagree": 0}, "on_each_pair's_order": {"agree": 1, "disagree": 0}}, "PBE0-D3(BJ) against ωB97M-V": {"on_each_member's_sign": {"agree": 2, "disagree": 0}, "on_each_pair's_order": {"agree": 1, "disagree": 0}, "mean_difference": -6.9, "mean_absolute_difference_as_percent_of_the_mean_size": 3.7, "mean_absolute_difference_in_changes_between_members_as_percent_of_their_mean_size": 4.0}, "r²SCAN-D4 against ωB97M-V": {"on_each_member's_sign": {"agree": 2, "disagree": 0}, "on_each_pair's_order": {"agree": 1, "disagree": 0}, "mean_difference": -12.3, "mean_absolute_difference_as_percent_of_the_mean_size": 6.7, "mean_absolute_difference_in_changes_between_members_as_percent_of_their_mean_size": 6.0}, "LC-ωPBE-D3(BJ) against ωB97M-V": {"on_each_member's_sign": {"agree": 2, "disagree": 0}, "on_each_pair's_order": {"agree": 1, "disagree": 0}, "mean_difference": 4.9, "mean_absolute_difference_as_percent_of_the_mean_size": 2.7, "mean_absolute_difference_in_changes_between_members_as_percent_of_their_mean_size": 10.0}, "CCSD(T) against ωB97M-V": {"on_each_member's_sign": {"agree": 2, "disagree": 0}, "on_each_pair's_order": {"agree": 1, "disagree": 0}, "mean_difference": 13.5, "mean_absolute_difference_as_percent_of_the_mean_size": 7.3, "mean_absolute_difference_in_changes_between_members_as_percent_of_their_mean_size": 6.0}, "ωB97M-V in C-PCM against ωB97M-V": {"on_each_member's_sign": {"agree": 2, "disagree": 0}, "on_each_pair's_order": {"agree": 1, "disagree": 0}, "mean_difference": -1.55, "mean_absolute_difference_as_percent_of_the_mean_size": 0.8, "mean_absolute_difference_in_changes_between_members_as_percent_of_their_mean_size": 5.0}}}, {"quantity": "the path's highest free energy above the separate reactants at 25 °C, in kJ/mol", "methods_and_checks": ["Each cluster is a free molecule, whose name gives the bond that breaks after a dash, or as atoms 1 and 2 of its SMILES, and one step's rate isn't a film's etch rate. The functionals' values are def2-TZVPD single points by PySCF 2.15.1, in SMD water unless another continuum is named, on B3LYP-D4's structures, which a learned potential proposed, and with B3LYP-D4's vibrations. Any CCSD(T) is Psi4 1.11's DLPNO, with MP2's correction to the basis limit and ωB97M-V's solvation. The separate reactants are the cluster alone, and the etchant with its waters, each at 1 mol/L but for water, which is pure. Every method's barrier is along the path whose top is the lowest found by ωB97M-V, though it may start from a minimum beside that path, and every method's highest free energy is on that same path, which needn't be the lowest by the other methods. These calculations missed their check against measurements. ωB97M-V's barriers are 13 kJ/mol (17%) off on average for molecules in water, and order 49 of 53 clearly different pairs rightly, but its differences are about as far off as the measured ones are large. Against films' etch rates it's 27 kJ/mol (30%) off for Si, Ge and their compounds, and 44 (54%) too low for metals' oxides. It orders only 24 of 35 clear pairs of films rightly, and wrongly makes nitride faster than silica in dilute HF, and Ge slower than Si in H₂O₂."], "members": [{"member": "SiH(SiH₃)₂–H", "ωB97M-V": 179.6, "PBE0-D3(BJ)": 172.9, "r²SCAN-D4": 167.6, "LC-ωPBE-D3(BJ)": 184.0, "CCSD(T)": 192.8, "ωB97M-V in C-PCM": 177.8}, {"member": "Si(SiH₃)₃–H", "ωB97M-V": 189.6, "PBE0-D3(BJ)": 182.5, "r²SCAN-D4": 177.0, "LC-ωPBE-D3(BJ)": 195.0, "CCSD(T)": 203.4, "ωB97M-V in C-PCM": 188.3}], "agreement": {"margin": 4.0, "all methods": {"on_each_member's_sign": {"agree": 2, "disagree": 0}, "on_each_pair's_order": {"agree": 1, "disagree": 0}}, "PBE0-D3(BJ) against ωB97M-V": {"on_each_member's_sign": {"agree": 2, "disagree": 0}, "on_each_pair's_order": {"agree": 1, "disagree": 0}, "mean_difference": -6.9, "mean_absolute_difference_as_percent_of_the_mean_size": 3.7, "mean_absolute_difference_in_changes_between_members_as_percent_of_their_mean_size": 4.0}, "r²SCAN-D4 against ωB97M-V": {"on_each_member's_sign": {"agree": 2, "disagree": 0}, "on_each_pair's_order": {"agree": 1, "disagree": 0}, "mean_difference": -12.3, "mean_absolute_difference_as_percent_of_the_mean_size": 6.7, "mean_absolute_difference_in_changes_between_members_as_percent_of_their_mean_size": 6.0}, "LC-ωPBE-D3(BJ) against ωB97M-V": {"on_each_member's_sign": {"agree": 2, "disagree": 0}, "on_each_pair's_order": {"agree": 1, "disagree": 0}, "mean_difference": 4.9, "mean_absolute_difference_as_percent_of_the_mean_size": 2.7, "mean_absolute_difference_in_changes_between_members_as_percent_of_their_mean_size": 10.0}, "CCSD(T) against ωB97M-V": {"on_each_member's_sign": {"agree": 2, "disagree": 0}, "on_each_pair's_order": {"agree": 1, "disagree": 0}, "mean_difference": 13.5, "mean_absolute_difference_as_percent_of_the_mean_size": 7.3, "mean_absolute_difference_in_changes_between_members_as_percent_of_their_mean_size": 6.0}, "ωB97M-V in C-PCM against ωB97M-V": {"on_each_member's_sign": {"agree": 2, "disagree": 0}, "on_each_pair's_order": {"agree": 1, "disagree": 0}, "mean_difference": -1.55, "mean_absolute_difference_as_percent_of_the_mean_size": 0.8, "mean_absolute_difference_in_changes_between_members_as_percent_of_their_mean_size": 5.0}}}, {"quantity": "the free energy of the whole reaction with the neutral reagent, between separate molecules with no explicit water at 25 °C, in kJ/mol", "methods_and_checks": ["Each cluster is a free molecule, whose name gives the bond that breaks after a dash, or as atoms 1 and 2 of its SMILES, and one step's rate isn't a film's etch rate. The functionals' values are def2-TZVPD single points by PySCF 2.15.1, in SMD water unless another continuum is named, on B3LYP-D4's structures, which a learned potential proposed, and with B3LYP-D4's vibrations. Any CCSD(T) is Psi4 1.11's DLPNO, with MP2's correction to the basis limit and ωB97M-V's solvation. The separate reactants are the cluster alone, and the etchant with its waters, each at 1 mol/L but for water, which is pure.", "Against eight measured equilibria, ωB97M-V's net reactions are 28 kJ/mol (109%) too favourable for the four in which HF replaces a borate's OH, and 6 (47%) off on average for the rest."], "members": [{"member": "SiH(SiH₃)₂–H", "ωB97M-V": -41.3, "PBE0-D3(BJ)": -34.7, "r²SCAN-D4": -45.9, "LC-ωPBE-D3(BJ)": -37.4, "CCSD(T)": -39.3, "ωB97M-V in C-PCM": -48.6}, {"member": "Si(SiH₃)₃–H", "ωB97M-V": -34.3, "PBE0-D3(BJ)": -27.4, "r²SCAN-D4": -38.5, "LC-ωPBE-D3(BJ)": -30.3, "CCSD(T)": -31.4, "ωB97M-V in C-PCM": -41.6}], "agreement": {"margin": 4.0, "all methods": {"on_each_member's_sign": {"agree": 2, "disagree": 0}, "on_each_pair's_order": {"agree": 1, "disagree": 0}}, "PBE0-D3(BJ) against ωB97M-V": {"on_each_member's_sign": {"agree": 2, "disagree": 0}, "on_each_pair's_order": {"agree": 1, "disagree": 0}, "mean_difference": 6.75, "mean_absolute_difference_as_percent_of_the_mean_size": 17.9, "mean_absolute_difference_in_changes_between_members_as_percent_of_their_mean_size": 4.3}, "r²SCAN-D4 against ωB97M-V": {"on_each_member's_sign": {"agree": 2, "disagree": 0}, "on_each_pair's_order": {"agree": 1, "disagree": 0}, "mean_difference": -4.4, "mean_absolute_difference_as_percent_of_the_mean_size": 11.6, "mean_absolute_difference_in_changes_between_members_as_percent_of_their_mean_size": 5.7}, "LC-ωPBE-D3(BJ) against ωB97M-V": {"on_each_member's_sign": {"agree": 2, "disagree": 0}, "on_each_pair's_order": {"agree": 1, "disagree": 0}, "mean_difference": 3.95, "mean_absolute_difference_as_percent_of_the_mean_size": 10.4, "mean_absolute_difference_in_changes_between_members_as_percent_of_their_mean_size": 1.4}, "CCSD(T) against ωB97M-V": {"on_each_member's_sign": {"agree": 2, "disagree": 0}, "on_each_pair's_order": {"agree": 1, "disagree": 0}, "mean_difference": 2.45, "mean_absolute_difference_as_percent_of_the_mean_size": 6.5, "mean_absolute_difference_in_changes_between_members_as_percent_of_their_mean_size": 12.9}, "ωB97M-V in C-PCM against ωB97M-V": {"on_each_member's_sign": {"agree": 2, "disagree": 0}, "on_each_pair's_order": {"agree": 1, "disagree": 0}, "mean_difference": -7.3, "mean_absolute_difference_as_percent_of_the_mean_size": 19.3, "mean_absolute_difference_in_changes_between_members_as_percent_of_their_mean_size": 0.0}}}]}